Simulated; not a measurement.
{"formula": "ThPt2Ge2", "space_group": "P4/nmm", "property": "band gap", "method": {"name": "HSE06, without phonons or spin–orbit coupling", "program": "dft", "known_error": "In our tests HSE06 closed several narrow gaps, of up to 0.3 eV, and an optical one of 0.75 eV. A zero can also be false where the real crystal has a lower symmetry."}, "values": {"band_gap_eV": 0.0, "band_gap_with_spin_orbit_eV": null}, "structure": {"origin_choice": 2, "cell": {"a": 4.38, "c": 9.932}, "sites": [["Th", "2c", 0.25, 0.25, 0.2457], ["Pt", "2a", 0.75, 0.25, 0], ["Pt", "2c", 0.25, 0.25, 0.6213], ["Ge", "2b", 0.75, 0.25, 0.5], ["Ge", "2c", 0.25, 0.25, 0.8684]], "relaxed_in": "r²SCAN", "starting_structure": "a calculated one from the Materials Project"}, "ground_state": {"method": "r²SCAN", "program": "dft", "energy_above_hull_meV_per_atom": 0, "band_gap_eV": 0.0, "band_gap_with_spin_orbit_eV": 0.0, "magnetic_order": "none"}, "notes_on_the_results": {"notes": ["HSE06 with spin–orbit coupling wasn't run, since so plain a metal would have no gap with it either."]}, "run_times": {"this_property": ["HSE06 single point with band energies (10 atoms, 72 k-points, bands at 6 k-points): 1.7 min on 16 vCPUs (AMD EPYC)."]}}